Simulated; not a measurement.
{"subject": "Segregation of Al to the coincidence interface of Cu(111) with two sheets of graphene", "series": ["Guests at the coincidence interface of Cu(111) with two sheets of graphene, in which the guest changes", "Al at the interfaces of Cu (fcc), in which the other material or the faces that meet changes"], "method": "Plane-wave PAW r²SCAN+rVV10 in our DFT code, at a cutoff of 450 eV, with no spin–orbit coupling, zero-point energy or entropy. The periodic cell has 136 sites and one guest for every 0.66 nm² of the interface, 8.7 Å from its images. Its size is fixed, and its second interface, whose atoms are held, is 15.5 Å away across the Cu. The learned potential PET-MAD proposed forms at the interface from 23 starts. r²SCAN+rVV10 relaxed 6 of those forms, mostly the likeliest to be lowest. The perfect crystal, in a cell of 108 sites, was searched likewise. The starts had the guest both on sites and in holes, and an atom that it replaces goes to the perfect crystal. A guest beside a vacancy wasn't tried, and a large one may lie lower there. Nor was it tried on the sites of the C or inside that, where it may lie lower. Relaxations ran to 0.015 eV/Å, looser than the program's default, on 6 k-points with a Gaussian smearing of 0.25 eV. Each energy is a single point on 36 k-points, at a smearing of 0.15 eV, with a search for lower electronic states, extrapolated to no smearing. In those the program solves a few k-points and interpolates to the rest, which isn't its default, and the search's trials take a coarser mesh. The other cells' meshes are about as dense. The other methods are such single points on r²SCAN+rVV10's lowest structures, scaled to their own volume of Cu: rev-vdW-DF2 (390 eV, lengths × 1.0138) and RPBE+D4 (390 eV, lengths × 0.998). Neighbours are an element's atoms up to 1.25 times as far as its nearest. A Bader charge is left out where the program warned that the basins are ill-defined. A segregation energy is a form's energy less that of the guest's lowest form in the perfect crystal, so a negative one means that the interface binds it. Whether the guest would dissolve or precipitate isn't tested.", "known_errors": "In our tests on 6 cases at interfaces, twice the area moved the lowest segregation energy by 0.04 eV on average (8% of the mean size, and at most 0.11 eV), and the change in the work of separation by 0.07 eV on average (8% of the mean size, and at most 0.18 eV). Harder searches on other potentials found a form over 0.05 eV lower, in the bulk or at the interface, in none of 20 random cases, and on the faces in 4 of 20. None of those tests had a compound wire or SiO2. ", "lab_check": "Too few measurements could be compared to pass or fail our segregation energies at interfaces. Against the only one, a loosely measured enthalpy at Al's interface with Al₂O₃, r²SCAN bound the guest too weakly, by 57% of the measured size.", "clean_interface": {"method": "r²SCAN+rVV10", "surface_cells_of_wire_and_partner": [12, 13], "angle_between_their_shortest_lattice_vectors_deg": 16.1, "wire_strain_percent": 0, "partner_principal_strains_percent": [-1.5, -1.5], "wire_thickness_A": 15.5, "partner_thickness_A": 6.6, "wire_atoms_in_a_full_layer": 12, "wire_atoms_added_at_the_interface": 0, "wires_outer_layers": [{"atoms": 12, "spacing_from_the_partners_first_layer_A": 3.26}], "pairs_across_the_interface": {"Cu-C": {"shortest_A": 3.28}}, "work_of_separation_J_m2": 0.49, "work_of_parting_one_layer_within_the_wire_J_m2": 3.25, "found_by": "learned potentials' searches over translations and the number of the wire's atoms, with the lowest forms relaxed in r²SCAN+rVV10. The orientation and termination were chosen, and the interface was kept sharp."}, "in_the_perfect_crystal": [{"form": "in place of Cu", "r²SCAN+rVV10": {"site_without_the_guest": {"neighbours": "12 Cu at a mean 2.52 Å", "Voronoi_volume_A3": 11.3}, "guest_to_neighbours_A": {"Cu": [2.53, 2.53, 2.53, 2.53, 2.53, 2.53, 2.53, 2.53, 2.53, 2.53, 2.53, 2.53]}, "guest_Voronoi_volume_A3": 11.5, "largest_move_of_the_host_A": 0.02, "guest_Bader_charge_e": 1.8}}], "at_the_interface": [{"form": "in place of Cu, 1.6 Å from the plane (the roomiest site)", "such_places_per_nm2": 4.56, "r²SCAN+rVV10": {"site_without_the_guest": {"neighbours": "9 Cu at a mean 2.51 Å and 8 C at a mean 3.72 Å", "Voronoi_volume_A3": 14.2}, "guest_to_neighbours_A": {"Cu": [2.52, 2.52, 2.52, 2.53, 2.53, 2.53, 2.59, 2.59, 2.59], "C": [3.27, 3.41, 3.55, 3.68, 3.81, 3.93, 3.93, 4.05]}, "guest_Voronoi_volume_A3": 14.7, "largest_move_of_the_host_A": 0.08, "guest_Bader_charge_e": 1.46, "segregation_energy_eV": -0.08}}, {"form": "in place of Cu, 1.6 Å from the plane", "such_places_per_nm2": 4.56, "r²SCAN+rVV10": {"site_without_the_guest": {"neighbours": "9 Cu at a mean 2.51 Å and 8 C at a mean 3.72 Å", "Voronoi_volume_A3": 14.2}, "guest_to_neighbours_A": {"Cu": [2.52, 2.52, 2.52, 2.53, 2.53, 2.53, 2.59, 2.59, 2.59], "C": [3.28, 3.4, 3.58, 3.7, 3.78, 3.9, 3.94, 4.04]}, "guest_Voronoi_volume_A3": 14.7, "largest_move_of_the_host_A": 0.11, "guest_Bader_charge_e": 1.46, "segregation_energy_eV": -0.08}}, {"form": "in place of Cu, 1.6 Å from the plane", "such_places_per_nm2": 4.56, "r²SCAN+rVV10": {"site_without_the_guest": {"neighbours": "9 Cu at a mean 2.51 Å and 8 C at a mean 3.69 Å", "Voronoi_volume_A3": 14.2}, "guest_to_neighbours_A": {"Cu": [2.52, 2.52, 2.52, 2.53, 2.53, 2.53, 2.58, 2.59, 2.59], "C": [3.33, 3.36, 3.61, 3.66, 3.83, 3.87, 3.9, 3.92]}, "guest_Voronoi_volume_A3": 14.7, "largest_move_of_the_host_A": 0.09, "guest_Bader_charge_e": 1.46, "segregation_energy_eV": -0.08}}, {"form": "in place of Cu, 1.6 Å from the plane", "such_places_per_nm2": 4.56, "r²SCAN+rVV10": {"site_without_the_guest": {"neighbours": "9 Cu at a mean 2.51 Å and 8 C at a mean 3.70 Å", "Voronoi_volume_A3": 14.2}, "guest_to_neighbours_A": {"Cu": [2.52, 2.52, 2.53, 2.53, 2.53, 2.53, 2.58, 2.58, 2.58], "C": [3.43, 3.45, 3.55, 3.59, 3.68, 3.7, 4.06, 4.09, 4.26]}, "guest_Voronoi_volume_A3": 14.7, "largest_move_of_the_host_A": 0.09, "guest_Bader_charge_e": 1.46, "segregation_energy_eV": -0.08}}, {"form": "in place of Cu, 3.7 Å from the plane (the tightest site)", "such_places_per_nm2": 4.56, "r²SCAN+rVV10": {"site_without_the_guest": {"neighbours": "12 Cu at a mean 2.51 Å", "Voronoi_volume_A3": 11.2}, "guest_to_neighbours_A": {"Cu": [2.52, 2.52, 2.52, 2.53, 2.53, 2.53, 2.53, 2.53, 2.53, 2.54, 2.54, 2.54]}, "guest_Voronoi_volume_A3": 11.4, "largest_move_of_the_host_A": 0.1, "guest_Bader_charge_e": 1.83, "segregation_energy_eV": 0.09}}, {"form": "in place of Cu, 3.7 Å from the plane", "such_places_per_nm2": 4.56, "r²SCAN+rVV10": {"site_without_the_guest": {"neighbours": "12 Cu at a mean 2.51 Å", "Voronoi_volume_A3": 11.2}, "guest_to_neighbours_A": {"Cu": [2.52, 2.52, 2.52, 2.53, 2.53, 2.53, 2.53, 2.53, 2.53, 2.54, 2.54, 2.54]}, "guest_Voronoi_volume_A3": 11.4, "largest_move_of_the_host_A": 0.1, "segregation_energy_eV": 0.09}}], "lowest_form": {"segregation_energy_eV": {"r²SCAN+rVV10": -0.08, "rev-vdW-DF2": -0.08, "RPBE+D4": -0.09}, "agreement": "The methods agree on the sign. In r²SCAN+rVV10, rev-vdW-DF2 and RPBE+D4 the interface binds the guest. They span 0.01 eV, or 11% of the largest.", "second_code": "On the same structures and the relaxations' k-points, VASP's r²SCAN+rVV10 differs from our DFT code's by +0.013 eV, or 16.2% of the value."}, "cohesion": {"method": "The cell is parted between its two materials by 13 Å of vacuum, with a dipole correction, and relaxed. The change in the work of separation is the guest's energy on the faces less that in its lowest form at the interface (Rice and Wang's measure), so a positive one strengthens it and a negative one embrittles it. This is ideal brittle parting, with no plasticity, and it matters only as far as the guest gathers there. r²SCAN+rVV10 relaxed 3 of the potential's forms on the faces. The two materials stay joined at the cell's second interface.", "lab_check": "This sort missed its lab check, of the sign of a guest's effect on adhesion. With the guest in the lowest form that counted on either face, r²SCAN (in some cases r²SCAN+rVV10) had the right sign in 12 of 13 cases where it lowers a measured adhesion, and in 6 of 11 where it raises one (3 of 11 before we found values on oxides' faces unsound, and stopped counting them). With the guest kept on the wire's face those were 9 of 13 and 9 of 11. Most of the measurements are loose, and a bare face can be far more reactive than a real one.", "doubts": ["Some of these results are doubtful; see the notes after them."], "with_the_guest_on_the_face_of_the_wire": {"form": "in place of Cu, 0.2 Å beyond the outermost plane of the face of Cu", "r²SCAN+rVV10": {"site_without_the_guest": {"neighbours": "9 Cu at a mean 2.51 Å"}, "guest_to_neighbours_A": {"Cu": [2.53, 2.53, 2.53, 2.53, 2.53, 2.53, 2.64, 2.64, 2.64]}, "largest_move_of_the_host_A": 0.1, "guest_Bader_charge_e": 1.4, "change_in_work_function_eV": 0.0, "segregation_energy_eV": -0.22}, "change_in_work_of_separation_eV_per_guest": {"r²SCAN+rVV10": -0.14, "rev-vdW-DF2": -0.05, "RPBE+D4": -0.13}, "at_this_coverage": {"r²SCAN+rVV10": {"J_m2": -0.03, "percent_of_the_clean_work": -7.0}}, "agreement": "In r²SCAN+rVV10 and RPBE+D4 it lowers the work of separation of the interface. In rev-vdW-DF2 the value is within 0.05 eV of zero. They span 0.09 eV, or 64% of the largest."}, "with_the_guest_on_the_face_of_the_other_material": {"form": "added, 2.1 Å beyond the outermost plane of the face of C", "r²SCAN+rVV10": {"guest_to_neighbours_A": {"C": [2.5, 2.5, 2.5, 2.51, 2.51, 2.52]}, "largest_move_of_the_host_A": 0.26, "guest_Bader_charge_e": 0.84, "change_in_work_function_eV": -1.0, "segregation_energy_eV": 3.58}, "change_in_work_of_separation_eV_per_guest": {"r²SCAN+rVV10": 3.67, "rev-vdW-DF2": 3.09, "RPBE+D4": 3.8}, "at_this_coverage": {"r²SCAN+rVV10": {"J_m2": 0.89, "percent_of_the_clean_work": 182.2}}, "agreement": "The methods agree on the sign. In r²SCAN+rVV10, rev-vdW-DF2 and RPBE+D4 it raises the work of this parting, which isn't the easiest. They span 0.71 eV, or 19% of the largest."}, "notes_on_the_results": {"doubts": ["In RPBE+D4, on the faces, the program questioned a state or an energy (dispersion_reference_change)."]}}, "structure": {"about": "The lowest form at the interface, relaxed in r²SCAN+rVV10, in Å, from the guest outwards. The interface is normal to z.", "cell": [[7.552, 4.36, 0.0], [-7.552, 4.36, 0.0], [0.0, 0.0, 22.1]], "atoms": "Al 0.00 0.00 0.00; Cu -1.26 2.18 -0.08; Cu 1.26 2.18 -0.08; Cu 1.26 -2.19 -0.08; Cu -1.26 -2.19 -0.08; Cu 2.53 0.00 -0.08; Cu -2.53 0.00 -0.08; Cu -1.26 0.72 -2.14; Cu 1.26 0.72 -2.14; Cu 0.00 -1.46 -2.14; C -0.38 0.11 3.25; C 0.97 0.45 3.24; C -0.77 -1.23 3.24; Cu 0.00 2.90 -2.12; Cu 2.51 -1.46 -2.12; Cu -2.52 -1.46 -2.13; C -1.35 1.12 3.23; C 1.94 -0.56 3.23; C 1.36 1.79 3.22; C 0.20 -2.24 3.23; C 1.55 -1.90 3.22; C -0.96 2.46 3.22; C -2.13 -1.57 3.23; C -2.71 0.78 3.21; C 0.39 2.79 3.21; Cu 0.00 4.36 -0.08; Cu -3.78 2.18 -0.08; Cu 3.78 2.18 -0.09; Cu 2.52 2.90 -2.12; Cu -2.52 2.90 -2.12; Cu 3.78 0.73 -2.12; Cu -3.78 0.73 -2.12; Cu -0.01 1.45 -4.18; Cu 1.26 -0.73 -4.18; Cu -1.27 -0.73 -4.18; C -3.09 -0.56 3.22; C 3.30 -0.23 3.21; C 2.72 2.12 3.21; C -0.19 -3.58 3.21; C -2.51 -2.91 3.22; C 3.68 1.12 3.22; Cu -5.04 0.00 -0.08; Cu 5.04 0.00 -0.09; Cu 2.52 1.45 -4.17; Cu -2.53 1.45 -4.17; Cu -0.01 -2.92 -4.17; C -3.68 1.79 3.20; C 4.26 -1.23 3.21; C -4.45 -0.90 3.20; Cu 1.25 3.62 -4.17; Cu -1.27 3.62 -4.17; Cu 3.77 -0.73 -4.17; Cu -3.78 -0.73 -4.17; C -5.03 1.45 3.20; Cu 0.00 -0.01 -6.23; C -5.42 0.11 3.20; C 5.62 -0.90 3.21; C 0.96 0.44 6.48; C 0.57 -0.91 6.48; C -0.01 1.44 6.48; C -0.78 -1.24 6.49; Cu 6.29 0.72 -2.12; Cu -6.30 0.72 -2.12; Cu 5.03 1.45 -4.17; Cu -5.04 1.45 -4.17; C -1.36 1.11 6.48; Cu 1.26 2.17 -6.22; Cu -1.26 2.17 -6.22; Cu 2.52 0.00 -6.22; Cu -2.52 0.00 -6.22; Cu 1.26 -2.19 -6.22; Cu -1.26 -2.19 -6.23; C -1.75 -0.23 6.48; C 6.01 0.45 3.21; C 2.32 0.77 6.48; C 1.54 -1.91 6.49; C 0.38 2.78 6.48; C -1.17 -2.58 6.49; C -2.33 2.11 6.48; C -3.10 -0.57 6.49; C 3.28 -0.24 6.49; C 2.90 -1.58 6.49; C 2.70 2.11 6.49; C 1.16 -3.25 6.49; C 1.74 3.12 6.48; C -0.20 -3.59 6.49; C -6.77 -0.23 3.20; C -0.59 3.79 6.48; Cu 0.00 4.35 -6.22; Cu 3.78 2.18 -6.22; Cu -3.78 2.18 -6.22; C -3.49 -1.91 6.49; C -3.69 1.78 6.49; C -4.07 0.44 6.49; C 4.64 0.10 6.49; Cu 5.03 -0.01 -6.22; Cu -5.04 -0.01 -6.22; C 5.03 1.44 6.49; Cu 1.26 0.72 -8.27; Cu -1.26 0.72 -8.27; Cu 0.00 -1.46 -8.28; C -5.43 0.10 6.49; C 5.61 -0.91 6.49; Cu 0.00 2.90 -8.27; Cu 2.51 -1.46 -8.27; Cu -2.52 -1.46 -8.28; Cu 2.52 2.90 -8.27; Cu -2.52 2.90 -8.27; Cu 3.78 0.72 -8.27; Cu -3.78 0.72 -8.27; Cu 0.00 -0.01 9.75; Cu 2.51 -0.01 9.75; Cu 1.25 -2.19 9.75; Cu 1.25 2.17 9.75; Cu -1.26 -2.19 9.75; Cu -1.27 2.17 9.75; Cu -2.52 -0.01 9.75; Cu -0.01 1.44 -10.32; Cu 6.29 0.72 -8.27; Cu 1.25 -0.74 -10.32; Cu -1.27 -0.74 -10.32; Cu -6.30 0.72 -8.27; Cu 3.77 2.17 9.75; Cu -0.01 4.35 9.75; Cu -3.78 2.17 9.75; Cu 2.51 1.44 -10.32; Cu -2.53 1.44 -10.32; Cu -0.01 -2.92 -10.32; Cu 5.03 -0.01 9.75; Cu -5.04 -0.01 9.75; Cu 1.25 3.62 -10.32; Cu -1.27 3.62 -10.32; Cu 3.77 -0.74 -10.32; Cu -3.78 -0.74 -10.32; Cu 5.03 1.44 -10.32; Cu -5.04 1.44 -10.32"}, "run_times": ["r²SCAN+rVV10 stresses of the perfect crystal, for its lattice, in our DFT code (1 atoms): 5 s on 16 vCPUs (AMD EPYC).", "relaxations with the learned potential PET-MAD, which propose the guest's sites, 3 runs (108 to 136 atoms): 125 to 180 s each on 16 vCPUs (AMD EPYC).", "r²SCAN+rVV10 relaxation in our DFT code, 17 runs (108 to 137 atoms): 95 to 2,345 s each on 8 vCPUs (AMD EPYC, Intel Xeon).", "r²SCAN+rVV10 single point, with a search for lower electronic states, in our DFT code, 10 runs (108 to 136 atoms): 357 to 1,709 s each on 16 vCPUs (AMD EPYC, Intel Xeon).", "rev-vdW-DF2 stresses of the perfect crystal, for its lattice, in our DFT code (1 atoms): 6 s on 16 vCPUs (AMD EPYC).", "rev-vdW-DF2 single point, with a search for lower electronic states, in our DFT code, 2 runs (108 atoms): 392 to 614 s each on 8 vCPUs (AMD EPYC).", "RPBE+D4 stresses of the perfect crystal, for its lattice, in our DFT code (1 atoms): 6 s on 16 vCPUs (AMD EPYC).", "RPBE+D4 single point, with a search for lower electronic states, in our DFT code, 2 runs (108 atoms): 452 to 675 s each on 8 vCPUs (AMD EPYC).", "rev-vdW-DF2 single point, with a search for lower electronic states, in our DFT code, 4 runs (136 to 137 atoms): 20 to 24 s each on one H200.", "rev-vdW-DF2 single point, with a search for lower electronic states, in our DFT code (136 atoms): 227 s on 16 vCPUs (AMD EPYC).", "RPBE+D4 single point, with a search for lower electronic states, in our DFT code, 4 runs (136 to 137 atoms): 19 to 29 s each on one H200.", "RPBE+D4 single point, with a search for lower electronic states, in our DFT code (136 atoms): 257 s on 16 vCPUs (AMD EPYC).", "r²SCAN+rVV10 single point, with a search for lower electronic states, in our DFT code, 2 runs (136 to 137 atoms): 48 to 54 s each on one H200."]}